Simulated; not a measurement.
{"formula": "SrGaSn", "space_group": "P6_3/mmc", "property": "surface energy and work function", "of": {"face": "(1 0 -1 0)", "termination": "half a plane of Sr, with GaSn at 1.32 Å beneath it as cut"}, "method": {"name": "r²SCAN on a slab", "program": "dft"}, "notes": ["The cut leaves half of one plane on each side, and a face that ends in a whole plane can have very different values.", "The cut breaks 16.2 Sr–Sn (3.43 to 3.65 Å), 4.6 Ga–Sn (2.76 Å) and 4.6 Sr–Ga (3.13 Å) bonds per nm², for the two new faces together.", "The slab is bare and stoichiometric. A learned potential (PET-OMat) chose its cut and starting positions, from which r²SCAN relaxed it.", "The values leave out spin–orbit coupling."], "caution": "Some of these results are doubtful; see the notes after them.", "structure": {"cell": {"a": 4.56, "c": 18.935}, "sites": [["Sr", "2a", 0, 0, 0], ["Sr", "2b", 0, 0, 0.25], ["Ga", "4f", "1/3", "2/3", 0.1607], ["Sn", "4f", "1/3", "2/3", 0.6164]], "relaxed_in": "r²SCAN", "starting_structure": "a measured one from the Crystallography Open Database", "slab": {"atoms": 36, "thickness_A": 11.8, "surface_cell": {"a": 4.56, "b": 18.94, "gamma": 90.0}}}, "values": {"surface_energy_J_per_m2": null, "work_function_eV": null}, "ground_state": {"method": "r²SCAN", "program": "dft", "energy_above_hull_meV_per_atom": 0, "magnetic_order": "none"}, "notes_on_the_results": {"notes": ["More than 3.5 Å below the face, neighbouring atoms move 0.8 Å against each other as the slab relaxes, so it may no longer be a piece of this crystal. So its figures are unreliable, and none is given as a value."], "on_the_method": {"known_error": "None applies, since it gives no value."}}, "run_times": {"this_property": ["The learned potential PET-OMat, first guess at the structure, which DFT may not use (12 atoms): 7 s on 4 vCPUs (Intel Xeon).", "The learned potential PET-OMat, screening and relaxations of candidate slabs, 3 runs (at most 112 atoms): from 25 s (1 face) to 5.0 min (14 faces) on 16 vCPUs, summing to 6.1 min.", "r²SCAN relaxation in a fixed cell, 5 runs (cell with vacuum): from 17 s (12 atoms, 64 k-points, 6 steps) to 4.0 min (36 atoms, 16 k-points, 16 steps) on 16 vCPUs (AMD EPYC), summing to 8.2 min.", "r²SCAN single point, 8 runs: from 12 s (12 atoms, 576 k-points) to 92 s (48 atoms, 36 k-points, cell with vacuum) on 16 vCPUs (AMD EPYC), summing to 7.7 min.", "r²SCAN single point (12 atoms, 144 k-points, cell with vacuum): 39 s on 4 vCPUs (AMD EPYC).", "r²SCAN single point with band energies (24 atoms, 84 k-points, bands at 22 k-points, cell with vacuum): 73 s on 16 vCPUs (AMD EPYC).", "Together these used 6.3 vCPU-hours.", "These runs were for 5 cuts of its faces together."]}}